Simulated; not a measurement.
{"material": "amorphous Ta₄₁Hf₃₃Ge₂₆ oxide", "nominal_atomic_percent": {"Ge": 8.11, "Hf": 10.3, "O": 68.8, "Ta": 12.79}, "how_its_cells_were_made": "The learned potential PET-MAD-S 1.6 cooled 6 melts of about 99 atoms (starting temperature 4300 to 4500 K) at 94 to 98 K/ps, with its pressure corrected to DFT's, to 45% of their starting temperature, and then to 300 K in a few ps. VASP, in r²SCAN+rVV10 without spin, then relaxed each glass's atoms and volume at 0 K. Springs kept the hot anions from pairing. So fast a quench leaves more disorder than a real glass has, and the composition may really crystallise or unmix.", "cell": "Number 5 of 6. One cell's values scatter about the glass's.", "atoms_in_the_cell": {"Ge": 8, "Hf": 10, "O": 71, "Ta": 14}, "structure": {"method": "A learned potential's quench, last relaxed in r²SCAN+rVV10 by our DFT code.", "cubic_cell_side_angstrom": 10.897, "positions_angstrom": {"Ge": [[0.76, 8.38, 10.79], [2.02, 6.45, 1.94], [3.42, 2.11, 2.55], [9.57, 7.36, 5.15], [9.2, 2.59, 4.3], [2.93, 3.17, 6.27], [7.44, 7.59, 7.11], [1.53, 3.77, 9.27]], "Hf": [[1.73, 7.52, 4.89], [0.41, 1.62, 1.28], [0.95, 4.22, 3.95], [8.0, 0.78, 1.81], [7.86, 10.38, 4.83], [4.89, 6.4, 6.3], [7.37, 4.01, 1.39], [10.76, 9.45, 2.82], [5.23, 9.5, 8.56], [6.79, 7.04, 3.28]], "O": [[8.68, 6.99, 3.72], [4.65, 8.99, 1.99], [4.68, 10.15, 5.11], [3.28, 7.58, 6.24], [8.18, 2.64, 2.76], [4.28, 1.84, 6.3], [1.01, 0.44, 10.51], [3.72, 10.07, 7.37], [6.97, 10.74, 0.33], [9.41, 6.62, 10.59], [2.29, 8.96, 0.52], [7.82, 3.09, 5.39], [6.17, 3.43, 7.77], [5.52, 3.03, 4.34], [10.46, 8.9, 0.98], [4.38, 3.57, 2.05], [8.05, 1.94, 9.15], [0.83, 5.09, 2.06], [4.12, 4.52, 5.73], [0.77, 2.29, 8.51], [1.56, 4.41, 6.01], [9.45, 1.09, 0.56], [0.98, 7.53, 6.87], [6.24, 4.45, 10.22], [5.7, 8.1, 7.18], [9.63, 0.08, 8.48], [1.89, 1.73, 5.88], [3.0, 3.45, 8.05], [5.76, 8.14, 10.16], [0.14, 6.07, 4.86], [7.61, 6.72, 8.66], [8.7, 4.15, 10.58], [1.44, 10.5, 7.33], [7.35, 9.47, 8.21], [10.74, 2.74, 3.06], [3.44, 0.74, 3.77], [9.15, 4.95, 1.95], [10.69, 8.63, 4.72], [1.38, 7.87, 2.82], [6.66, 2.2, 0.81], [0.76, 8.95, 9.14], [4.47, 2.33, 9.92], [6.08, 0.45, 9.0], [9.43, 6.51, 6.69], [0.77, 0.19, 2.55], [2.79, 3.27, 3.91], [0.97, 6.64, 0.29], [0.39, 3.62, 10.74], [4.57, 0.81, 1.74], [2.1, 9.56, 5.01], [4.32, 10.25, 10.4], [2.9, 4.54, 10.2], [2.25, 2.24, 1.31], [10.24, 3.72, 5.27], [6.6, 0.53, 3.43], [0.65, 5.07, 8.43], [4.98, 6.43, 4.19], [4.68, 5.67, 8.17], [8.38, 8.66, 5.96], [6.84, 0.67, 6.13], [9.17, 4.13, 7.73], [3.57, 6.66, 1.1], [6.9, 6.38, 5.89], [3.39, 8.15, 9.11], [6.32, 5.04, 2.74], [8.82, 10.1, 2.91], [6.5, 8.97, 3.81], [8.59, 9.17, 10.35], [7.15, 7.08, 1.27], [2.6, 5.81, 3.63], [9.26, 0.91, 4.77]], "Ta": [[4.52, 4.22, 9.29], [7.73, 7.55, 10.43], [5.04, 10.37, 3.31], [7.81, 3.7, 8.93], [0.52, 0.47, 8.77], [6.2, 2.42, 6.05], [5.3, 0.99, 10.83], [4.55, 4.54, 3.7], [7.97, 10.79, 9.42], [2.98, 0.15, 5.73], [2.2, 8.66, 7.72], [10.64, 5.0, 6.77], [4.04, 8.37, 0.32], [10.31, 5.17, 0.54]]}}, "density": {"method": "The volume that VASP's r²SCAN+rVV10 gave after the learned potential's quench.", "known_error": "It was 4% from the measured density (root mean square) in 45 oxide glasses and dense films.", "g_per_cm3": 7.75}, "thermal_conductivity": {"method": "Calculated by the harmonic theory of Allen and Feldman, in r²SCAN+rVV10 without spin, by our plane-wave PAW DFT code. That relaxed the cell's atoms again at its volume, to 0.003 eV/Å, and found its force constants by perturbation theory, at 500 eV and Γ. They were interpolated to 4×4×4 wavevectors, with the long-ranged forces of the Born charges. A mode's diffusivity sums its couplings to the others by the heat flux, and we gave that sum's delta function a Gaussian's standard deviation of 1.1 meV, which is four spacings of the lower half of the modes. The modes have Bose–Einstein statistics, and the structure is frozen at every temperature. Anharmonicity, the long free paths of sound waves, any electrons' heat and a film's interfaces are left out.", "known_error": "It usually reads low, and it failed its check on films. For about 55 bulk oxide glasses at room temperature, it gave a median 0.8 of the measured value, and 0.65 to 1.1 for eight in ten. About a quarter of those were measured as diffusivities, which we multiplied by our own heat capacities. For 19 oxide and nitride films the median was 0.8 too, but that range was 0.5 to 1.6, and it predicted the changes between one laboratory's films no better than assuming none. In–Zn and In–Ga–Zn oxides read 0.45 to 0.75, and no oxide of Hf or Zr could be checked. Other temperatures are nearly unchecked, and the cold values can be much lower still, as Si₃N₄'s was at 100 K.", "cautions": ["Some of these results are doubtful; see the notes after them."], "at_300_k_w_per_m_k": 0.748, "along_x_y_and_z_at_300_k_w_per_m_k": [0.768, 0.677, 0.798], "by_temperature_w_per_m_k": {"100 K": 0.379, "150 K": 0.512, "200 K": 0.614, "250 K": 0.691, "300 K": 0.748, "400 K": 0.823, "500 K": 0.866, "600 K": 0.893}, "notes_on_the_results": {"cautions": ["In this cell, some interpolated modes away from Γ are imaginary, and are left out.", "In this cell, halving or doubling the Gaussian changes the value at 100 K by 10%."]}}, "dielectric_response": {"method": "Perturbation theory in r²SCAN+rVV10 by our DFT code, on a shifted 2×2×2 mesh, with the ions' part from the harmonic modes at Γ. One soft mode can dominate that part in a cell.", "known_error": "These weren't themselves checked against measurements. In 356 oxide cells both constants were a median 2% above those of a method in VASP, whose static constant erred by about 25% against measured oxides. That one was 1.6 to 1.8 times too high for five of nine films with much La or Zr, and only 0.4 to 0.6 of the four highest measured constants, those of Nb₂O₅, SrTa₂O₆, LaLuO₃ and a bismuth borate.", "electronic_dielectric_constant": 4.21, "static_dielectric_constant": 16.7, "mean_born_charges_e": {"Ge": 4.11, "Hf": 4.97, "O": -2.32, "Ta": 5.87}}, "run_times": ["r²SCAN+rVV10 relaxation, perturbation theory with a field and Allen–Feldman sums in our DFT code (103 atoms): 715 s on 16 vCPUs (AMD EPYC)."]}